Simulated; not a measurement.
{"formula": "Zn2NiV3O8", "space_group": "C2", "property": "magnetic ordering temperature, exchange couplings and magnons", "method": {"name": "r²SCAN+U (U = 2.4 eV on Ni and 1 eV on V) fit to collinear orders' energies, with a classical Monte Carlo", "program": "The DFT code and UppASD 6.0.2", "known_error": "On oxides and fluorides with a U it was mostly too low, and came within a quarter of the measured ordering temperature for 7 of 9 in our first test but only 1 of 11 in a second, where it gave 0.1 to 2 times the measured one, and it was far too high for a ferromagnetic iodide."}, "notes": ["The couplings are from the energies of collinear orders, with the relaxed crystal held. 25 runs were made, in cells of up to 56 atoms. The k-meshes have 32 to 72 points.", "The magnons are from linear spin-wave theory without anisotropy.", "The Curie–Weiss temperature is much rougher than an ordering temperature, and can have the wrong sign where couplings compete.", "A coupling's neighbours are the number of such pairs that an atom of its first site has, on average.", "With a U the couplings and magnons may still be too strong. Classical spins order too low, which can hide that in the temperature.", "An element's sites are numbered as they come in the structure.", "The remaining notes are on the crystal's structure and ground state.", "The crystal's structure is within 0.1 Å of space group C2/m.", "In our tests on oxides, the gap in r²SCAN with a U missed measured ones by 0.5 eV on average, and was about as often too wide as too narrow.", "r²SCAN+U can choose the wrong magnetic order, or give one to a crystal that really has none.", "With a U, an order of the d orbitals can distort a crystal far more than it really does."], "caution": "Some of these results are doubtful; see the notes after them.", "structure": {"cell": {"a": 10.137, "b": 5.954, "c": 5.983, "beta": 125.74}, "sites": [["Zn", "4c", 0.1253, 0, 0.8684], ["Ni", "2a", 0, 0.504, 0], ["V", "2b", 0, 0.4984, 0.5], ["V", "4c", 0.2485, 0.2563, 0.5005], ["O", "4c", 0.0071, 0.2751, 0.2668], ["O", "4c", 0.0109, 0.7312, 0.2722], ["O", "4c", 0.2349, 0.5071, 0.7251], ["O", "4c", 0.2482, 0.5055, 0.2801]], "relaxed_in": "r²SCAN+U (U = 2.4 eV on Ni and 1 eV on V)", "starting_structure": "a guess, made by putting other elements into another crystal's structure, and relaxing or resizing it with learned potentials"}, "values": {"neel_temperature_K": 42, "mean_field_temperature_K": 139, "curie_weiss_temperature_K": -21, "model_keeps_the_order": true, "magnon_bandwidth_meV": 82, "fastest_magnon_speed_km_per_s": 3.4, "slowest_magnon_speed_km_per_s": 1.4, "mean_spins_with_what_they_induce_μB": {"Ni": 2.0, "V2": 2.0, "V1": 1.0}, "chief_couplings": [{"pair": "V2–V1", "distance_Å": 2.9, "neighbours": 1, "spins": "parallel", "J_meV": 16.7}, {"pair": "V2–V1", "distance_Å": 2.98, "neighbours": 1, "spins": "opposed", "J_meV": 4.9}, {"pair": "V2–V2", "distance_Å": 2.98, "neighbours": 2, "spins": "opposed", "J_meV": -14.1}, {"pair": "Ni–V1", "distance_Å": 2.99, "neighbours": 2, "spins": "opposed", "J_meV": -2.3}]}, "ground_state": {"method": "r²SCAN+U", "program": "dft", "energy_above_hull_meV_per_atom": 0, "magnetic_order": "antiferromagnetic"}, "notes_on_the_results": {"notes": ["They are fitted to E = −Σ J e·e over pairs of unit vectors, so a positive J favours parallel spins. There are 7 couplings, out to 5.0 Å, which take in those of longer bonds. Of the couplings, 3 are too small to tell from none, and taken as none. The fit misses the energies by 2.0 meV per spin, where those energies span 36 meV per spin. So large a misfit could hide weak couplings that matter, so the results are rough.", "All of one atom's couplings add up to: Ni +4.55, V2 +40.0, V1 +28.2 meV. In such a sum each counts as positive where it favours this order. In the model, parallel spins lie 11 meV per spin above this order, with the structure held.", "In the model this order is stable against every small turn, so no spiral, canting or other order lies lower.", "Near its ordering temperature its more weakly coupled spins have lost most of their order, which loosens the ties among the rest. So that temperature is from a second Monte Carlo, on a larger sample that is shaped for the stiffness left there. It is only an estimate, and may be the temperature at which the order spreads across one of that sample's layers.", "With the same couplings, quantum spins that all had one S would have mean-field and Curie–Weiss temperatures (S + 1)/S times as large as these classical ones. But the model's moments differ in size, and if the real spins do too, no such factor holds.", "The remaining notes are on the crystal's structure and ground state.", "The crystal's relaxation began in space group R-3m with 14 atoms in the primitive cell, and didn't keep that symmetry."]}, "run_times": {"this_property": ["r²SCAN+U single point, 25 runs (spin-polarised): from 19 s (28 atoms, 72 k-points) to 86 s (56 atoms, 32 k-points) on 16 vCPUs (AMD EPYC), summing to 22 min.", "UppASD, classical Heisenberg Monte Carlo temperature scan with the model's ground state and spin waves (8 spins and 16 couplings per cell, supercells of some thousands of spins): 18 s on 16 vCPUs (Intel Xeon).", "UppASD, classical Heisenberg Monte Carlo temperature scan on a larger sample (a supercell of some tens of thousands of spins): 2.2 min on 16 vCPUs (AMD EPYC).", "Together these used 6.7 vCPU-hours."]}}